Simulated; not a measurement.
{"formula": "RaCd2Sb2", "space_group": "P-3m1", "property": "orbital make-up of the electronic states", "method": {"name": "r²SCAN+rVV10, with Löwdin's projections of the states", "program": "our DFT code", "known_error": "In our tests on 61 crystals, our DFT code and VASP agreed within 0.05 eV on a centre and 1 point on a share nine times in ten, but another choice of orbitals often changes a share by 10 to 60% of itself, and typically moves a centre by 0.1 eV, or by 0.3 for an early metal's d and 0.7 for a metal's p."}, "notes": ["Our DFT code projects the states on free atoms' orbitals, made orthogonal by Löwdin's method, and our own script averages over energy, so counts and shares are approximate.", "A shell's centre is the mean energy of the middle 80% of its filled states, over all its element's atoms, and its marks are the means around their 10% and 90% points. Its count includes its share of the bonds, so a formally empty shell has one too.", "In our tests against measurement (in arXiv:1505.05245 and arXiv:2007.11150), r²SCAN put the d states of Zn and Cd 1.6 to 3.2 eV too high.", "Energies are from the valence-band top, and states are counted down to −17 eV. A shell may have gaps between its marks, so its centre is a mean and needn't be a level. Weight in a distant band can pull a mark far out, and the centre too.", "The shares of the highest filled and the lowest empty state are means over any states that are degenerate with them. Those within 0.3 eV can differ, since a flatter band nearby can outweigh that state.", "The empty d shell of Ra is projected on for the shares, and not for the counts.", "The d shell of Ra is wide enough to take in part of the neighbours' states, so its weight in the filled states can be too high.", "These states are calculated without spin–orbit coupling, which would split Sb 5p, and could mix or swap the make-up of the band edges.", "The remaining notes are on the crystal's structure and ground state.", "Nearly all the compounds of Ra from which the hull is built are copies of like elements' compounds, so a missing competing phase is likelier than usual.", "With spin–orbit coupling a gap in r²SCAN+rVV10 is usually too narrow, so it needn't be nearer the real one than the gap without."], "caution": "Some of these results are doubtful; see the notes after them.", "values": {"filled_shells": {"Cd 4d": {"electrons_per_atom": 10.0, "centre_eV": -8.97, "lower_mark_eV": -9.4, "upper_mark_eV": -8.5}, "Sb 5s": {"electrons_per_atom": 1.8, "centre_eV": -9.05, "lower_mark_eV": -10.4, "upper_mark_eV": -6.1}, "Sb 5p": {"electrons_per_atom": 4.7, "centre_eV": -2.09, "lower_mark_eV": -4.7, "upper_mark_eV": -0.8}}, "shares_within_0.3_eV_of_the_valence_band_top_percent": {"Sb 5p": 88, "Ra 6d": 5, "Cd 4d": 3, "the rest": 5}, "shares_within_0.3_eV_of_the_conduction_band_bottom_percent": {"Sb 5s": 13, "Sb 5p": 10, "Ra 6d": 5, "Cd 4d": 1, "the rest": 72}, "shares_of_the_highest_filled_state_percent": {"Sb 5p": 93, "Cd 4d": 3, "the rest": 4}, "shares_of_the_lowest_empty_state_percent": {"Sb 5s": 15, "Sb 5p": 1, "Ra 6d": 1, "the rest": 82}}, "structure": {"cell": {"a": 4.819, "c": 8.304}, "sites": [["Ra", "1a", 0, 0, 0], ["Cd", "2d", "1/3", "2/3", 0.3708], ["Sb", "2d", "1/3", "2/3", 0.7294]], "relaxed_in": "r²SCAN+rVV10", "starting_structure": "a guess, made by putting other elements into another crystal's structure, with its cell estimated from like compounds, by learned potentials and a fit to DFT's volumes"}, "ground_state": {"method": "r²SCAN+rVV10", "program": "our DFT code", "energy_above_hull_meV_per_atom": 9, "magnetic_order": "none"}, "notes_on_the_results": {"notes": ["The rest of the states lies in shells that aren't named, such as most elements' outer s, or in no orbital, as between the atoms. At the conduction-band bottom it is so large that the named shells are a poor description. Most metals' empty p shells aren't projected on, so their neighbours' counts and shares take in part of that weight.", "The remaining notes are on the crystal's structure and ground state.", "The crystal lies 9 meV per atom above another structure of this formula, one built by analogy with a form of BaZn₂Sb₂, in space group Pnma.", "In r²SCAN+rVV10, a gap as narrow as this crystal's is often half the real one, or less."]}, "run_times": {"this_property": ["Our DFT code, r²SCAN+rVV10 single point with density of states, 2 runs (5 atoms, 196 k-points, 1,183-point k-mesh for the density of states): 15 s each on 16 vCPUs (Intel Xeon).", "Of these, the runs added for the analysis of the shells (methods run: r²SCAN+rVV10) used 4.0 vCPU-minutes.", "Of these, the runs added for the analysis of the band edges (methods run: r²SCAN+rVV10) used 4.0 vCPU-minutes.", "A calculation may also rest on runs that weren't added for it."]}}